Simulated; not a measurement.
{"formula": "Na2OsO4", "space_group": "P-62m", "property": "electric field gradients and quadrupole couplings", "method": {"name": "r²SCAN", "program": "dft", "known_error": "These runs use's own PAW data, which differ from the ground state's."}, "notes": ["The gradients are for atoms at rest. Vzz is the tensor's principal value of largest size. A coupling is the size of eQVzz/h, for the isotope's tabulated quadrupole moment Q (Stone, IAEA, INDC(NDS)-0833, 2021). A site's number counts its element's sites in the structure's order.", "Spin–orbit coupling is left out, which can move the gradients at and beside Os. In our tests it moved some heavy elements' by next to nothing, and Bi's in Bi₂Se₃ by over half.", "We haven't compared a gradient at Os with measurement, so the known error doesn't cover it.", "The remaining notes are on the crystal's structure and ground state.", "A real form can lie above another if it is made at high pressure or temperature. DFT can also misrank two forms, as r²SCAN puts rutile above anatase, and hcp Co above bcc."], "caution": "The crystal's structure or ground state is in some doubt; see the notes after the results.", "values": {"sites": {"Na1": {"Vzz_1e21_V_per_m2": -1.34, "asymmetry": 0.0, "isotope": "23Na", "quadrupole_coupling_size_MHz": 3.37, "highest_NQR_line_MHz": 1.68}, "Na2": {"Vzz_1e21_V_per_m2": 0.154, "asymmetry": 0.0, "isotope": "23Na", "quadrupole_coupling_size_MHz": 0.386, "highest_NQR_line_MHz": 0.193}, "Na3": {"Vzz_1e21_V_per_m2": 1.09, "asymmetry": 0.43, "isotope": "23Na", "quadrupole_coupling_size_MHz": 2.74, "highest_NQR_line_MHz": 1.41}, "Os": {"Vzz_1e21_V_per_m2": 12.2, "asymmetry": 0.07, "Vzz_axis": "at right angles to c", "isotope": "189Os", "quadrupole_coupling_size_MHz": 254, "highest_NQR_line_MHz": 127}, "O1": {"Vzz_1e21_V_per_m2": 7.2, "asymmetry": 0.07, "isotope": "17O", "quadrupole_coupling_size_MHz": 4.45, "highest_NQR_line_MHz": 1.33}, "O2": {"Vzz_1e21_V_per_m2": 6.47, "asymmetry": 0.75, "isotope": "17O", "quadrupole_coupling_size_MHz": 4.0, "highest_NQR_line_MHz": 1.1}, "O3": {"Vzz_1e21_V_per_m2": -4.17, "asymmetry": 0.69, "isotope": "17O", "quadrupole_coupling_size_MHz": 2.58, "highest_NQR_line_MHz": 0.719}}}, "structure": {"cell": {"a": 9.495, "c": 3.159}, "sites": [["Na", "1a", 0, 0, 0], ["Na", "2d", "1/3", "2/3", 0.5], ["Na", "3g", 0.3049, 0, 0.5], ["Os", "3f", 0.6703, 0, 0], ["O", "3g", 0.5425, 0, 0.5], ["O", "3g", 0.8064, 0, 0.5], ["O", "6j", 0.2159, 0.4325, 0]], "relaxed_in": "r²SCAN", "starting_structure": "a calculated one from the Materials Project"}, "ground_state": {"method": "r²SCAN", "program": "dft", "energy_above_hull_meV_per_atom": 10, "magnetic_order": "none"}, "notes_on_the_results": {"notes": ["Among the atoms of Os, Vzz lies along 3 different directions.", "By Löwdin's projections in the DFT code, Os's d orbitals hold 5.67 electrons, and dxy + dx²−y² − (dxz + dyz)/2 − dz² is −0.62, with z along the axis of Vzz. These counts move charge from anions to cations, so they compare only between sites with like neighbours, and to about 0.03 electron. A positive imbalance makes Vzz more positive, but uneven p orbitals, which aren't counted, often outweigh it.", "The remaining notes are on the crystal's structure and ground state.", "The crystal lies 10 meV per atom above another structure of this formula, one built by analogy with a form of Na₂UO₄, in space group Pba2.", "At its size, the gap in r²SCAN is typically 20 to 40% too narrow, by our tests, and can be under half the real one."]}, "run_times": {"this_property": ["r²SCAN single point with electric field gradients (21 atoms, 192 k-points): 39 s on 4 vCPUs (Intel Xeon).", "r²SCAN single point (21 atoms, 192 k-points): 38 s on 4 vCPUs (AMD EPYC).", "Together these used 5.1 vCPU-minutes."]}}